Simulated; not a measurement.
{"formula": "Gd2MgTiO6", "space_group": "P2_1/c", "property": "effective masses", "method": {"name": "r²SCAN without spin–orbit coupling or phonons, as the bare bands' conductivity masses, averaged over each edge's carriers at 300 K", "program": "The DFT code and BoltzTraP2 26.3.1"}, "notes": ["A carrier's mass is the harmonic mean over directions.", "The distance to the next band is the least at one k-point, among the states within 0.1 eV of the edge.", "Spin–orbit coupling on its heavy atoms can change the masses markedly.", "The moments are held in their order, which a real crystal may have lost at 300 K. Another order, even of nearly the same energy, can halve or double a heavy mass.", "Coordinates of k are in the reciprocal axes of the conventional cell.", "The remaining notes are on the crystal's structure and ground state.", "In a wide-gap oxide of Ti, V, Nb, Ta, Mo or W, the gap in r²SCAN is typically 0 to 15% below the measured edge of absorption, by our tests.", "r²SCAN can choose the wrong magnetic order, or give one to a crystal that really has none."], "caution": "Some of these results are doubtful; see the notes after them.", "values": {"electron_mass_mₑ": 4.8, "electron_masses_by_direction_mₑ": {"along b": 2.4, "at 10° from c": 6.3, "at 10° from the normal to the bc plane": 18}, "electron_density_of_states_mass_mₑ": 5.7, "effective_density_of_conduction_states_at_300_K_per_cm3": 3.4e+20, "conduction_bottom_at": "zone-boundary point k = (0.5, 0, 0)", "distance_to_the_next_conduction_band_of_its_spin_eV": 0.01, "hole_mass_mₑ": 3.3, "hole_masses_by_direction_mₑ": {"at 2° from the normal to the ab plane": 2.1, "along b": 4.5, "at 2° from a": 5.2}, "hole_density_of_states_mass_mₑ": 3.8, "effective_density_of_valence_states_at_300_K_per_cm3": 1.8e+20, "valence_top_at": "Γ", "distance_to_the_next_valence_band_of_its_spin_eV": 0.0}, "structure": {"cell": {"a": 5.354, "b": 5.606, "c": 9.35, "beta": 124.75}, "sites": [["Gd", "4e", 0.2332, 0.0617, 0.7487], ["Mg", "2a", 0, 0, 0], ["Ti", "2d", 0.5, 0, 0.5], ["O", "4e", 0.1529, 0.1915, 0.4482], ["O", "4e", 0.2543, 0.707, 0.4436], ["O", "4e", 0.3605, 0.0359, 0.2566]], "relaxed_in": "r²SCAN", "starting_structure": "a calculated one from the Open Quantum Materials Database"}, "ground_state": {"method": "r²SCAN", "program": "dft", "energy_above_hull_meV_per_atom": 0, "magnetic_order": "antiferromagnetic"}, "notes_on_the_results": {"on_the_method": {"known_error": "We have no test on magnets or on bands as narrow as its electrons' and holes', whose masses depend strongly on the functional, and whose real carriers often hop as small polarons."}}, "run_times": {"this_property": ["r²SCAN single point with band energies, 6 runs (20 atoms, 180 k-points, spin-polarised): from 28 s (bands at 17 k-points) to 3.1 min (bands at 320 k-points) on 16 vCPUs, summing to 9.7 min.", "BoltzTraP2, band interpolation and Boltzmann transport (20 atoms, 26 bands, 597 irreducible k-points): 63 s on 4 vCPUs (Intel Xeon).", "Together these used 2.7 vCPU-hours."]}}